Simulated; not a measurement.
{"material": "Ba₀.₅Pb₀.₅Zr₀.₂₅Hf₀.₇₅O₃/SrHfO₃ on SrHfO₃(001)", "family": "junctions of perovskite oxides", "design": {"substrate": "SrHfO3", "face": "001", "first": "Ba0.5Pb0.5Zr0.25Hf0.75O3", "second": "SrHfO3"}, "junction": "Ba₀.₅Pb₀.₅Zr₀.₂₅Hf₀.₇₅O₃/SrHfO₃ on SrHfO₃(001)", "structure": "perovskite", "substrate": "SrHfO₃", "face": "(001)", "method": {"program": "dft", "version": "0.2.0 for most permittivities and relaxations of superlattices", "settings": "PAW at 520 eV. Each layer is relaxed in r²SCAN as a strained bulk crystal. Its band edges are those of a dielectric-dependent hybrid, which is PBE0 with its share of exact exchange set once to the inverse of the layer's electronic permittivity in r²SCAN. r²SCAN adds the shifts from a finer k-mesh and from spin–orbit coupling. The potentials at the atoms of an r²SCAN superlattice line up the two layers, whose middles are held while the interfaces relax, and the barriers are the mean of its two interfaces'."}, "check_against_measurements": {"summary": "The barrier for holes was compared with five measured junctions (Schafranek et al., 2011; Treske et al., 2015; Baniecki et al., 2017; Kim et al., 2019; Hoffmann et al., 2026), which are too few for a verdict. Two of the five are photoemission values that their authors think 0.3 and 0.4 eV too small, and two more junctions were left out since laboratories disagree. Its mean error was 0.58 eV in a value, more than the measured values' mean size of 0.34 eV, and 0.43 eV in a change between two junctions, which beats predicting no change (0.73 eV) only through one of the five. Two barriers calculated as 1.1 eV were measured as 0.16 and 0.30 eV, and one calculated as −0.54 eV as 0.15 eV. HSE06, which hadn't been chosen beforehand, did better on the same five, with 0.37 eV in a value and 0.16 eV in a change. The barrier for electrons did worse than predicting no change, with a mean error of 1.2 eV on six junctions, whose values were derived from valence offsets and gaps, or from tunnelling fits that their authors call underestimates (Kim et al., 2017 and 2019; Cho et al., 2021). Alloys and the gaps are unchecked.", "properties": {"barrier for holes": {"bar": "missed, with too few cases, an error in a change of 0.43 eV, against a bar of 0.35 and 0.73 for predicting no change, and an error in a value of 0.58 eV, against a bar of 0.17", "least_change_taken_as_resolved": "0.75 eV"}}, "failed": {"barrier for electrons": "an error in a change of 0.83 eV, against a bar of 0.13 and 0.27 for predicting no change"}}, "warnings": "An alloy is one small ordered cell, the interfaces are undoped, and the atoms don't vibrate. Whether a layer could be grown, or would relax its strain, separate or take another structure, is untested. Each bulk layer keeps a centre of inversion, so a ferroelectric is calculated unpolarised. The superlattice's free planes can polarise. In five junctions with a titanate, barring their moves in the plane changed the r²SCAN line-up by up to 0.05 eV. Relaxed in the DFT code's r²SCAN, eleven alloys' lattice constants lay from 0.1% below to 0.8% above the interpolated ones, so an alloy's strains can be out by that much. Two B cations in equal amounts are in rock-salt order, whose gap may be far from a random alloy's. The layers share an AO plane at one interface and a BO₂ plane at the other, and the barriers are the mean of the two. Those planes leave no charge even where the cations' valences differ, so any electron gas is left out.", "definitions": "The barrier for electrons is the second layer's conduction edge less the first's, and that for holes is the first's valence edge less the second's. Of the four methods, the last is the result, and the only one that the check against measurements speaks of. The substrate only sets the lattice in the plane. Strain is positive under tension, against a lattice that in an alloy is interpolated linearly between calculated ones.", "barriers_from_the_first_layer_into_the_second_eV": {"r²SCAN": {"electrons": 0.374, "holes": 0.416}, "HSE06": {"electrons": 0.512, "holes": 0.702}, "dielectric-dependent hybrid": {"electrons": 0.663, "holes": 0.936}, "that hybrid with spin–orbit coupling": {"electrons": 1.358, "holes": 0.892}}, "calculated_alignment": "straddling (type I)", "layers": [{"material": "Ba₀.₅Pb₀.₅Zr₀.₂₅Hf₀.₇₅O₃", "is_an_ordered_model_of_an_alloy": true, "strains_along_the_cell_vectors_in_the_plane_percent": [-1.53, -1.53], "principal_strains_in_the_plane_percent": [-1.53, -1.53], "strain_along_the_growth_percent": 1.62, "mean_bonds_A": {"Zr–O": 2.094, "Hf–O": 2.081}, "mean_B_O_B_angles_degrees": {"in the plane": 162.6, "across the plane": 169.6}, "electronic_permittivity_r2scan": 5.06, "share_of_exact_exchange": 0.198, "orbitals_of_the_edges_r2scan": {"valence": {"O 2p": 0.782, "Pb 6s": 0.209, "Pb 6p": 0.005}, "conduction": {"O 2p": 0.026, "Zr 4d": 0.337, "Hf 5d": 0.604, "Pb 6p": 0.027}}, "gap_eV": {"r²SCAN": 3.972, "HSE06": 4.628, "dielectric-dependent hybrid": 4.943, "that hybrid with spin–orbit coupling": 4.187}, "structure_before_relaxing_A": {"symbols": ["O", "O", "O", "O", "O", "O", "O", "O", "O", "O", "O", "O", "Zr", "Hf", "Hf", "Hf", "Ba", "Pb", "Ba", "Pb"], "cell": [[5.78, 0.0, 0.0], [0.0, 5.78, 0.0], [0.0, 0.0, 8.378313]], "positions": [[1.3005, 1.5895, -0.209469], [4.1905, 1.3005, 0.209469], [1.5895, 4.4795, -0.209469], [4.4795, 4.1905, 0.209469], [0.288985, 0.0, 2.094578], [2.601015, 2.89, 2.094578], [1.5895, 1.3005, 4.398625], [4.4795, 1.5895, 3.979688], [1.3005, 4.1905, 4.398625], [4.1905, 4.4795, 3.979688], [-0.288985, 0.0, 6.283735], [3.178985, 2.89, 6.283735], [0.0, 0.0, 0.0], [2.89, 2.89, 0.0], [0.0, 0.0, 4.189156], [2.89, 2.89, 4.189156], [2.89, 0.0, 2.094578], [0.0, 2.89, 2.094578], [2.89, 0.0, 6.283735], [0.0, 2.89, 6.283735]]}, "structure_after_relaxing_A": {"symbols": ["O", "O", "O", "O", "O", "O", "O", "O", "O", "O", "O", "O", "Zr", "Hf", "Hf", "Hf", "Ba", "Pb", "Ba", "Pb"], "cell": [[5.78, 0.0, 0.0], [0.0, 5.78, 0.0], [-0.025346, -0.030722, 8.435451]], "positions": [[1.19508, 1.64925, 8.431524], [4.106067, 1.226206, 0.097473], [1.648587, 4.523072, 8.337978], [4.559574, 4.100028, 0.003927], [0.075015, -0.184266, 2.118947], [2.712586, 2.961066, 2.108844], [1.633231, 1.229586, 4.217559], [4.51794, 1.626131, 4.084285], [1.236713, 4.123147, 4.351166], [4.121423, 4.519692, 4.217892], [5.679639, 0.153544, 6.316504], [3.042068, 2.788212, 6.326607], [0.0, 0.0, -0.0], [2.89, 2.89, 0.0], [-0.012673, -0.015361, 4.217725], [2.877327, 2.874639, 4.217725], [2.897625, 0.005484, 2.122791], [0.114591, 3.005524, 2.106609], [2.857029, -0.036206, 6.31266], [-0.139937, 2.743755, 6.328842]]}}, {"material": "SrHfO₃", "is_an_ordered_model_of_an_alloy": false, "strains_along_the_cell_vectors_in_the_plane_percent": [0.0, 0.0], "principal_strains_in_the_plane_percent": [0.0, 0.0], "strain_along_the_growth_percent": -0.1, "mean_bonds_A": {"Hf–O": 2.082}, "mean_B_O_B_angles_degrees": {"in the plane": 158.0, "across the plane": 157.3}, "electronic_permittivity_r2scan": 4.08, "share_of_exact_exchange": 0.245, "orbitals_of_the_edges_r2scan": {"valence": {"O 2p": 0.979, "Hf 5p": 0.009, "Hf 4f": 0.009}, "conduction": {"O 2p": 0.023, "Hf 5d": 0.977}}, "gap_eV": {"r²SCAN": 4.762, "HSE06": 5.842, "dielectric-dependent hybrid": 6.542, "that hybrid with spin–orbit coupling": 6.437}, "structure_before_relaxing_A": {"symbols": ["O", "O", "O", "O", "O", "O", "O", "O", "O", "O", "O", "O", "Hf", "Hf", "Hf", "Hf", "Sr", "Sr", "Sr", "Sr"], "cell": [[5.78, 0.0, 0.0], [0.0, 5.78, 0.0], [0.0, 0.0, 8.174]], "positions": [[1.3005, 1.5895, -0.204354], [4.1905, 1.3005, 0.204354], [1.5895, 4.4795, -0.204354], [4.4795, 4.1905, 0.204354], [0.288995, 0.0, 2.0435], [2.601005, 2.89, 2.0435], [1.3005, 1.5895, 4.291354], [4.1905, 1.3005, 3.882646], [1.5895, 4.4795, 4.291354], [4.4795, 4.1905, 3.882646], [-0.288995, 0.0, 6.1305], [3.178995, 2.89, 6.1305], [0.0, 0.0, 0.0], [2.89, 2.89, 0.0], [0.0, 0.0, 4.087], [2.89, 2.89, 4.087], [2.89, 0.0, 2.0435], [0.0, 2.89, 2.0435], [2.89, 0.0, 6.1305], [0.0, 2.89, 6.1305]]}, "structure_after_relaxing_A": {"symbols": ["O", "O", "O", "O", "O", "O", "O", "O", "O", "O", "O", "O", "Hf", "Hf", "Hf", "Hf", "Sr", "Sr", "Sr", "Sr"], "cell": [[5.78, 0.0, 0.0], [0.0, 5.78, 0.0], [0.0, 0.0, 8.165971]], "positions": [[1.258834, 1.631939, 7.868337], [4.148834, 1.258061, 0.297634], [1.631166, 4.521939, 7.868337], [4.521166, 4.148061, 0.297634], [0.401186, 0.085236, 2.041493], [2.488814, 2.975236, 2.041493], [1.258834, 1.631939, 4.380619], [4.148834, 1.258061, 3.785352], [1.631166, 4.521939, 4.380619], [4.521166, 4.148061, 3.785352], [5.378814, -0.085236, 6.124478], [3.291186, 2.804764, 6.124478], [0.0, -0.0, 0.0], [2.89, 2.89, 0.0], [0.0, -0.0, 4.082985], [2.89, 2.89, 4.082985], [2.920669, -0.14694, 2.041493], [-0.030669, 2.74306, 2.041493], [2.859331, 0.14694, 6.124478], [0.030669, 3.03694, 6.124478]]}}], "superlattice": {"thicknesses_A": {"Ba₀.₅Pb₀.₅Zr₀.₂₅Hf₀.₇₅O₃": 23.2, "SrHfO₃": 26.5}, "atoms_held": [1, 3, 6, 8, 11, 14, 17, 20, 23, 26, 29, 31, 34, 36, 39, 42, 45, 48, 51, 53, 56, 59, 63, 66, 70, 73, 76, 79, 82, 85, 89, 92, 95, 98, 102, 105, 108, 111, 115, 118], "structure_before_relaxing_A": {"symbols": ["O", "O", "O", "O", "O", "O", "O", "O", "O", "O", "O", "O", "O", "O", "O", "O", "O", "O", "O", "O", "O", "O", "O", "O", "O", "O", "O", "O", "O", "O", "O", "O", "O", "Zr", "Zr", "Zr", "Hf", "Hf", "Hf", "Hf", "Hf", "Hf", "Hf", "Hf", "Ba", "Ba", "Ba", "Pb", "Pb", "Pb", "Ba", "Ba", "Pb", "Pb", "Pb", "O", "O", "O", "O", "O", "O", "O", "O", "O", "O", "O", "O", "O", "O", "O", "O", "O", "O", "O", "O", "O", "O", "O", "O", "O", "O", "O", "O", "O", "O", "O", "O", "O", "O", "O", "O", "O", "O", "O", "Hf", "Hf", "Hf", "Hf", "Hf", "Hf", "Hf", "Hf", "Hf", "Hf", "Hf", "Hf", "Hf", "Sr", "Sr", "Sr", "Sr", "Sr", "Sr", "Sr", "Sr", "Sr", "Sr", "Sr", "Sr", "Sr"], "cell": [[5.78, 0.0, 0.0], [0.0, 5.78, 0.0], [-0.069702, -0.084485, 49.736896]], "positions": [[1.150725, 1.595486, 49.732969], [1.19508, 1.64925, 8.431524], [1.169734, 1.618528, 16.866975], [4.080721, 1.195484, 8.532924], [4.055375, 1.164762, 16.968375], [1.604232, 4.469308, 49.639423], [1.648587, 4.523072, 8.337978], [1.623241, 4.49235, 16.773429], [4.534228, 4.069306, 8.439378], [4.508882, 4.038584, 16.874829], [0.075015, 5.595734, 2.118947], [0.049669, 5.565012, 10.554398], [0.024323, 5.53429, 18.989849], [2.712586, 2.961066, 2.108844], [2.68724, 2.930344, 10.544295], [2.661894, 2.899622, 18.979746], [1.633231, 1.229586, 4.217559], [1.607885, 1.198864, 12.65301], [1.582539, 1.168142, 21.088461], [4.51794, 1.626131, 4.084285], [4.492594, 1.595409, 12.519736], [4.467248, 1.564687, 20.955187], [1.236713, 4.123147, 4.351166], [1.211367, 4.092425, 12.786617], [1.186021, 4.061703, 21.222068], [4.121423, 4.519692, 4.217892], [4.096077, 4.48897, 12.653343], [4.070731, 4.458248, 21.088794], [5.679639, 0.153544, 6.316504], [5.654293, 0.122822, 14.751955], [3.042068, 2.788212, 6.326607], [3.016722, 2.75749, 14.762058], [2.991376, 2.726768, 23.197509], [0.0, -0.0, 0.0], [5.754654, 5.749278, 8.435451], [5.729308, 5.718556, 16.870902], [2.864654, 2.859278, 8.435451], [2.839308, 2.828556, 16.870902], [5.767327, 5.764639, 4.217725], [5.741981, 5.733917, 12.653176], [5.716635, 5.703195, 21.088627], [2.877327, 2.874639, 4.217725], [2.851981, 2.843917, 12.653176], [2.826635, 2.813195, 21.088627], [2.897625, 0.005484, 2.122791], [2.872279, 5.754762, 10.558242], [2.846933, 5.72404, 18.993693], [0.114591, 3.005524, 2.106609], [0.089245, 2.974802, 10.54206], [0.063899, 2.94408, 18.977511], [2.857029, 5.743794, 6.31266], [2.831683, 5.713072, 14.748111], [5.640063, 2.743755, 6.328842], [5.614717, 2.713033, 14.764293], [5.589371, 2.682311, 23.199744], [1.189133, 1.547453, 24.941349], [1.189132, 1.547453, 33.10732], [1.189132, 1.547453, 41.273291], [4.079132, 1.173576, 25.536617], [4.079132, 1.173576, 33.702588], [4.079132, 1.173576, 41.868559], [4.148834, 1.258061, 0.297634], [1.561464, 4.437454, 24.941349], [1.561464, 4.437454, 33.10732], [1.561464, 4.437454, 41.273291], [4.451464, 4.063576, 25.536617], [4.451464, 4.063576, 33.702588], [4.451464, 4.063576, 41.868559], [4.521166, 4.148061, 0.297634], [0.331485, 0.000751, 27.280476], [0.331485, 0.000751, 35.446447], [0.331485, 0.000751, 43.612418], [2.419112, 2.89075, 27.280476], [2.419112, 2.89075, 35.446447], [2.419112, 2.89075, 43.612418], [1.189133, 1.547454, 29.619602], [1.189133, 1.547454, 37.785573], [1.189133, 1.547454, 45.951544], [4.079132, 1.173576, 29.024335], [4.079132, 1.173576, 37.190306], [4.079132, 1.173576, 45.356277], [1.561464, 4.437454, 29.619602], [1.561464, 4.437454, 37.785573], [1.561464, 4.437454, 45.951544], [4.451464, 4.063576, 29.024335], [4.451464, 4.063576, 37.190306], [4.451464, 4.063576, 45.356277], [5.309112, 5.610279, 23.19749], [5.309112, 5.610279, 31.363461], [5.309112, 5.610278, 39.529432], [5.309113, 5.610279, 47.695403], [3.221485, 2.720278, 31.363461], [3.221485, 2.720278, 39.529432], [3.221485, 2.720278, 47.695403], [5.710299, 5.695514, 25.238983], [5.710299, 5.695515, 33.404954], [5.710298, 5.695515, 41.570925], [2.820298, 2.805514, 25.238983], [2.820299, 2.805514, 33.404954], [2.820299, 2.805514, 41.570925], [2.89, 2.89, 0.0], [5.710298, 5.695515, 29.321968], [5.710298, 5.695515, 37.487939], [5.710299, 5.695515, 45.65391], [2.820299, 2.805514, 29.321968], [2.820299, 2.805514, 37.487939], [2.820299, 2.805514, 45.65391], [2.850968, 5.548575, 27.280476], [2.850968, 5.548575, 35.446447], [2.850968, 5.548575, 43.612418], [5.67963, 2.658574, 27.280476], [5.67963, 2.658574, 35.446447], [5.67963, 2.658574, 43.612418], [2.789629, 0.062455, 23.19749], [2.789629, 0.062455, 31.363461], [2.789629, 0.062455, 39.529432], [2.789629, 0.062455, 47.695403], [-0.039032, 2.952454, 31.363461], [-0.039032, 2.952454, 39.529432], [-0.039032, 2.952454, 47.695403]]}, "structure_after_relaxing_A": {"symbols": ["O", "O", "O", "O", "O", "O", "O", "O", "O", "O", "O", "O", "O", "O", "O", "O", "O", "O", "O", "O", "O", "O", "O", "O", "O", "O", "O", "O", "O", "O", "O", "O", "O", "Zr", "Zr", "Zr", "Hf", "Hf", "Hf", "Hf", "Hf", "Hf", "Hf", "Hf", "Ba", "Ba", "Ba", "Pb", "Pb", "Pb", "Ba", "Ba", "Pb", "Pb", "Pb", "O", "O", "O", "O", "O", "O", "O", "O", "O", "O", "O", "O", "O", "O", "O", "O", "O", "O", "O", "O", "O", "O", "O", "O", "O", "O", "O", "O", "O", "O", "O", "O", "O", "O", "O", "O", "O", "O", "O", "Hf", "Hf", "Hf", "Hf", "Hf", "Hf", "Hf", "Hf", "Hf", "Hf", "Hf", "Hf", "Hf", "Sr", "Sr", "Sr", "Sr", "Sr", "Sr", "Sr", "Sr", "Sr", "Sr", "Sr", "Sr", "Sr"], "cell": [[5.78, 0.0, 0.0], [0.0, 5.78, 0.0], [-0.069702, -0.084485, 49.736896]], "positions": [[1.206911, 1.54738, 49.519473], [1.19508, 1.64925, 8.431524], [1.16118, 1.626616, 16.856356], [4.080721, 1.195484, 8.532924], [4.056448, 1.172537, 16.978212], [1.599594, 4.451958, 49.480624], [1.648587, 4.523072, 8.337978], [1.62152, 4.49681, 16.768523], [4.534228, 4.069306, 8.439378], [4.500401, 4.046233, 16.890958], [0.156481, 5.591046, 2.131092], [0.049669, 5.565012, 10.554398], [0.04892, 5.553553, 18.995414], [2.634309, 2.950868, 2.111966], [2.68724, 2.930344, 10.544295], [2.628252, 2.88594, 18.984472], [1.626512, 1.227654, 4.262581], [1.607885, 1.198864, 12.65301], [1.603337, 1.157119, 21.224077], [4.479985, 1.592618, 4.075544], [4.492594, 1.595409, 12.519736], [4.50224, 1.5999, 20.848648], [1.244717, 4.134975, 4.398369], [1.211367, 4.092425, 12.786617], [1.202922, 4.080671, 21.260088], [4.15144, 4.482114, 4.165671], [4.096077, 4.48897, 12.653343], [4.02783, 4.51367, 21.100785], [5.658987, 0.131347, 6.322775], [5.654293, 0.122822, 14.751955], [3.060752, 2.800527, 6.328767], [3.016722, 2.75749, 14.762058], [3.117988, 2.666473, 23.162451], [-0.008396, 0.035579, -1.2e-05], [5.754654, 5.749278, 8.435451], [5.728824, 5.719112, 16.876647], [2.864654, 2.859278, 8.435451], [2.833948, 2.83197, 16.874142], [5.770832, 5.777065, 4.226896], [5.741981, 5.733917, 12.653176], [5.712583, 5.704346, 21.099054], [2.854293, 2.869851, 4.21516], [2.851981, 2.843917, 12.653176], [2.852128, 2.825384, 21.099674], [2.895672, 0.004115, 2.125575], [2.872279, 5.754762, 10.558242], [2.841811, 5.735886, 19.011749], [0.041622, 3.072992, 2.155243], [0.089245, 2.974802, 10.54206], [0.057151, 2.922376, 18.949894], [2.862261, 5.738286, 6.308275], [2.831683, 5.713072, 14.748111], [5.6288, 2.767491, 6.346429], [5.614717, 2.713033, 14.764293], [5.672719, 2.657075, 23.143824], [1.148857, 1.595811, 25.053563], [1.189132, 1.547453, 33.10732], [1.189027, 1.548589, 41.270225], [4.06863, 1.154903, 25.507342], [4.079132, 1.173576, 33.702588], [4.078276, 1.17306, 41.866258], [4.10505, 1.213831, 0.144115], [1.641331, 4.506447, 24.979105], [1.561464, 4.437454, 33.10732], [1.562043, 4.438588, 41.275153], [4.471404, 4.053352, 25.452736], [4.451464, 4.063576, 33.702588], [4.452678, 4.063886, 41.869225], [4.597798, 4.067212, 0.200506], [0.306978, -0.026543, 27.269962], [0.331485, 0.000751, 35.446447], [0.329164, 0.010112, 43.609016], [2.454931, 2.906506, 27.272653], [2.419112, 2.89075, 35.446447], [2.422322, 2.886828, 43.610314], [1.188121, 1.547855, 29.59311], [1.189133, 1.547454, 37.785573], [1.176678, 1.563735, 45.949044], [4.076613, 1.162757, 29.022923], [4.079132, 1.173576, 37.190306], [4.070898, 1.16887, 45.376227], [1.57108, 4.43921, 29.61514], [1.561464, 4.437454, 37.785573], [1.576478, 4.456759, 45.925362], [4.467514, 4.047701, 29.032423], [4.451464, 4.063576, 37.190306], [4.458936, 4.061112, 45.361995], [5.44237, 5.891246, 23.162273], [5.313937, 5.612128, 31.360936], [5.309112, 5.610278, 39.529432], [5.350021, 5.594129, 47.691493], [3.219363, 2.71503, 31.361701], [3.221485, 2.720278, 39.529432], [3.178588, 2.746187, 47.695814], [5.735607, 5.658848, 25.231503], [5.710299, 5.695515, 33.404954], [5.710007, 5.697136, 41.567984], [2.813086, 2.787956, 25.231918], [2.820299, 2.805514, 33.404954], [2.82105, 2.805729, 41.569837], [2.914533, 2.915324, 0.004288], [5.709595, 5.689182, 29.319205], [5.710298, 5.695515, 37.487939], [5.718552, 5.696992, 45.645691], [2.827833, 2.805351, 29.318641], [2.820299, 2.805514, 37.487939], [2.816275, 2.809368, 45.651834], [2.846798, 5.549581, 27.264089], [2.850968, 5.548575, 35.446447], [2.852027, 5.548648, 43.614189], [5.685474, 2.641118, 27.259341], [5.67963, 2.658574, 35.446447], [5.681171, 2.660174, 43.61465], [2.84853, -0.047091, 23.145715], [2.79087, 0.062762, 31.360498], [2.789629, 0.062455, 39.529432], [2.806956, 0.068143, 47.6915], [-0.036176, 2.949847, 31.354903], [-0.039032, 2.952454, 39.529432], [-0.044603, 2.959813, 47.722315]]}}, "run_times": ["r²SCAN relaxation of a strained layer in the DFT code, 4 runs (20 atoms): 47 to 114 s each on 16 vCPUs (AMD EPYC, Intel Xeon).", "r²SCAN bands and permittivity of a strained layer in the DFT code, 2 runs (20 atoms): 124 to 222 s each on 16 vCPUs (Intel Xeon).", "r²SCAN, HSE06, dielectric-dependent hybrid and spin–orbit levels of a strained layer in the DFT code, 2 runs (20 atoms): 177 to 293 s each on 16 vCPUs (AMD EPYC).", "r²SCAN relaxation of the superlattice (120 atoms): 380 s on 16 vCPUs (Intel Xeon)."]}